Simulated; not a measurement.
{"series": "cyclo[CCH2CH2CHCHCH2CH2CH]* → cyclo[CCCH2CH2CHCHCH2CH2]* + H*, on the clean faces of conductors", "what_changes": "the face", "about": "These values are gathered from the members' own records, and the series may have further members that aren't given here. A pair of members is compared in the methods that have both. The methods disagree on it if two put it in opposite orders, each by more than any stated margin, and it's otherwise too close to tell if one is within that margin. Signs are counted likewise. A percentage is null where the mean size is within the margin. Agreement between methods doesn't show that they're right.", "quantities": [{"quantity": "the reaction's energy, in eV", "methods_and_checks": ["Plane-wave PAW DFT. rev-vdW-DF2 made the structures and vibrations, from starts that learned potentials proposed, and r²SCAN+rVV10, optB88-vdW and RPBE are single points on those structures. optB88-vdW is close kin to rev-vdW-DF2, so their agreement shows little, and RPBE has no dispersion, so it binds large fragments too weakly. A star marks what is adsorbed. Each fragment is alone in its cell on a clean face, where a film that grows is crowded and rough. Energies are electronic, with no zero-point energy unless they say so. Against 9 binding energies of H, O and small molecules on Ru, Rh and Ir, derived from measurements, the mean absolute error was 0.33 eV (29% of the mean size) in rev-vdW-DF2, 0.49 (43%) in r²SCAN+rVV10, 0.33 (29%) in optB88-vdW and 0.29 (25%) in RPBE. In rev-vdW-DF2, all of them were too strong. RPBE's error is mostly that of NH₃ and two alkanes, which it binds too weakly or not at all. In rev-vdW-DF2, 7 differences between them of over 0.2 eV (0.61 on average) were 25% off, and 100% had the right sign. So rev-vdW-DF2 missed our pass mark (0.2 eV and 25%, with differences under 50% off and 85% right in sign). Trends between faces are barely tested. No measured case had a halogen, a precursor or a large ligand, or was on Mo or a compound."], "members": [{"member": "Ir(100)", "rev-vdW-DF2": -0.8, "r²SCAN+rVV10": -0.87, "optB88-vdW": -0.7, "RPBE": -0.66}, {"member": "Ru(0001)", "rev-vdW-DF2": -0.56, "r²SCAN+rVV10": -0.59, "optB88-vdW": -0.55, "RPBE": -0.55}], "agreement": {"margin": 0.05, "all methods but RPBE": {"on_each_member's_sign": {"agree": 2, "disagree": 0}, "on_each_pair's_order": {"agree": 1, "disagree": 0}}, "all methods": {"on_each_member's_sign": {"agree": 2, "disagree": 0}, "on_each_pair's_order": {"agree": 1, "disagree": 0}}, "r²SCAN+rVV10 against rev-vdW-DF2": {"on_each_member's_sign": {"agree": 2, "disagree": 0}, "on_each_pair's_order": {"agree": 1, "disagree": 0}, "mean_difference": -0.05, "mean_absolute_difference_as_percent_of_the_mean_size": 7.4, "mean_absolute_difference_in_changes_between_members_as_percent_of_their_mean_size": 16.7}, "optB88-vdW against rev-vdW-DF2": {"on_each_member's_sign": {"agree": 2, "disagree": 0}, "on_each_pair's_order": {"agree": 1, "disagree": 0}, "mean_difference": 0.055, "mean_absolute_difference_as_percent_of_the_mean_size": 8.1, "mean_absolute_difference_in_changes_between_members_as_percent_of_their_mean_size": 37.5}, "RPBE against rev-vdW-DF2": {"on_each_member's_sign": {"agree": 2, "disagree": 0}, "on_each_pair's_order": {"agree": 1, "disagree": 0}, "mean_difference": 0.075, "mean_absolute_difference_as_percent_of_the_mean_size": 11.0, "mean_absolute_difference_in_changes_between_members_as_percent_of_their_mean_size": 54.2}}}, {"quantity": "the barrier, as the rise from the reactants to the highest of them, the top and the products, in eV", "methods_and_checks": ["Plane-wave PAW DFT. rev-vdW-DF2 made the structures and vibrations, from starts that learned potentials proposed, and r²SCAN+rVV10, optB88-vdW and RPBE are single points on those structures. optB88-vdW is close kin to rev-vdW-DF2, so their agreement shows little, and RPBE has no dispersion, so it binds large fragments too weakly. A star marks what is adsorbed. Each fragment is alone in its cell on a clean face, where a film that grows is crowded and rough. Energies are electronic, with no zero-point energy unless they say so. Against 15 barriers of small molecules on Ru, Rh, Ir and NiAl, derived from measurements (three are those of functionals that match molecular beams, one of them RPBE), the mean absolute error was 0.41 eV (46% of the mean size) in rev-vdW-DF2, 0.50 (55%) in r²SCAN+rVV10, 0.35 (39%) in optB88-vdW and 0.16 (18%) in RPBE. On average rev-vdW-DF2 put the 7 from the gas 0.56 eV (77%) too low, the 5 splittings on the surface 0.29 eV (31%) too low and the 3 recombinations 0.28 eV (22%) too high. In rev-vdW-DF2, 29 differences between them of over 0.2 eV (0.87 on average) were 58% off, and 86% had the right sign. So rev-vdW-DF2 missed our pass mark (0.2 eV and 25%, with differences under 50% off and 85% right in sign). RPBE met it. Trends between faces are barely tested. No measured case had a halogen, a precursor or a large ligand, or was on Mo or a silicide."], "members": [{"member": "Ir(100)", "rev-vdW-DF2": 0.12, "r²SCAN+rVV10": 0.08, "optB88-vdW": 0.16, "RPBE": 0.16}, {"member": "Ru(0001)", "rev-vdW-DF2": 0.07, "r²SCAN+rVV10": 0.08, "optB88-vdW": 0.08, "RPBE": 0.06}], "agreement": {"margin": 0.05, "all methods but RPBE": {"on_each_member's_sign": {"agree": 2, "disagree": 0}, "on_each_pair's_order": {"agree": 0, "disagree": 0, "too_close_to_tell": 1}}, "all methods": {"on_each_member's_sign": {"agree": 2, "disagree": 0}, "on_each_pair's_order": {"agree": 0, "disagree": 0, "too_close_to_tell": 1}}, "r²SCAN+rVV10 against rev-vdW-DF2": {"on_each_member's_sign": {"agree": 2, "disagree": 0}, "on_each_pair's_order": {"agree": 0, "disagree": 0, "too_close_to_tell": 1}, "mean_difference": -0.015, "mean_absolute_difference_as_percent_of_the_mean_size": 26.3, "mean_absolute_difference_in_changes_between_members_as_percent_of_their_mean_size": null}, "optB88-vdW against rev-vdW-DF2": {"on_each_member's_sign": {"agree": 2, "disagree": 0}, "on_each_pair's_order": {"agree": 0, "disagree": 0, "too_close_to_tell": 1}, "mean_difference": 0.025, "mean_absolute_difference_as_percent_of_the_mean_size": 26.3, "mean_absolute_difference_in_changes_between_members_as_percent_of_their_mean_size": null}, "RPBE against rev-vdW-DF2": {"on_each_member's_sign": {"agree": 2, "disagree": 0}, "on_each_pair's_order": {"agree": 0, "disagree": 0, "too_close_to_tell": 1}, "mean_difference": 0.015, "mean_absolute_difference_as_percent_of_the_mean_size": 26.3, "mean_absolute_difference_in_changes_between_members_as_percent_of_their_mean_size": null}}}]}